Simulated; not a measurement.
{"formula": "Cs4HF3", "space_group": "Pm-3m", "property": "spin–orbit splittings at the band edges", "method": {"name": "r²SCAN with spin–orbit coupling", "program": "dft", "known_error": "In our tests on 11 semiconductors with no atom heavier than tellurium, r²SCAN's split-off energies were typically 5% under the measured ones (in Carrier and Wei, arXiv:cond-mat/0403409), while its gaps are usually too narrow, and its spin splittings have had only one test against measurement (Sakano et al., arXiv:1205.3005)."}, "notes": ["The bands, and so the gap, were made self-consistent with spin–orbit coupling, with no atom moved.", "The crystal has an inversion, which with time reversal keeps every level twofold, so no band's spins are split.", "The remaining notes are on the crystal's structure and ground state.", "The gap in r²SCAN+rVV10 is typically 20 to 30% too narrow, by our tests."], "values": {"r²SCAN_gap_without_the_coupling_eV": 3.06, "r²SCAN_gap_with_the_coupling_eV": 3.06, "valence_top_at": "R", "conduction_bottom_at": "Γ", "valence_spin_splitting_meV": 0, "valence_spin_splitting_coefficient_α_eV_Å": 0, "conduction_split_off_energy_eV": 0.0, "conduction_spin_splitting_meV": 0, "conduction_spin_splitting_coefficient_α_eV_Å": 0}, "structure": {"cell": {"a": 5.998}, "sites": [["Cs", "1a", 0, 0, 0], ["Cs", "3c", 0, 0.5, 0.5], ["H", "1b", 0.5, 0.5, 0.5], ["F", "3d", 0.5, 0, 0]], "relaxed_in": "r²SCAN+rVV10", "starting_structure": "a calculated one from the Alexandria database"}, "ground_state": {"method": "r²SCAN+rVV10", "program": "dft", "energy_above_hull_meV_per_atom": 7, "magnetic_order": "none"}, "notes_on_the_results": {"notes": ["Without the coupling, the conduction edge at Γ is a threefold level. The coupling splits it by under 3.0 meV.", "Without the coupling, the valence edge isn't a threefold level that lies clear of the other bands, so it gets no split-off energy."]}, "run_times": {"this_property": ["r²SCAN single point, 2 runs (8 atoms): 8 s (54 k-points) and 8 s (256 k-points) on 4 vCPUs (Intel Xeon).", "r²SCAN single point with band energies, 2 runs (8 atoms, 54 k-points): 8 s (bands at 19 k-points) and 8 s (bands at 4 k-points) on 4 vCPUs (Intel Xeon).", "r²SCAN+SOC single point with band energies (8 atoms, 54 k-points, with a search for the band edges over many further k-points): 9 s on 16 vCPUs (Intel Xeon).", "Together these used 4.5 vCPU-minutes."]}}